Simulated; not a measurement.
{"formula": "Hg(OH)F", "space_group": "P2_12_12_1", "property": "phonon spectrum", "method": {"name": "harmonic phonons by finite displacements in r²SCAN", "program": "The DFT code for the forces and phonopy 4.13 for the interpolation, with our own scripts for the force constants and sums", "known_error": "In our tests of r²SCAN on insulators without moments, the highest optical frequency at Γ, without any longitudinal shift, was typically 1.3% from the measured one (91 crystals) and the entropy at 298 K 1.2% (62), with nine in ten within about 6 and 4%, but one soft polar mode was 30% too low."}, "notes": ["The force constants are from frozen waves at 8 distinct wavevectors, on a superlattice that is at least 9 Å across.", "The LO–TO splitting is from Born charges and ε∞ found by perturbation theory with r²SCAN.", "The optical frequencies at Γ are without the shift of the longitudinal modes.", "On a superlattice under 10 Å across the displacements may be off by 5% or more, since it has few of the long waves on which they rest.", "The sums over the modes are given whether or not the crystal survives to each temperature, and leave out anharmonicity and thermal expansion.", "An instability between the calculated wavevectors could be missed, as could a weak one to a uniform strain.", "The Debye temperature is that of a Debye spectrum with the same mean frequency, and can lie far from the usual one, which rests on the sound waves.", "The dispersion's lines are in the reciprocal axes of the conventional cell, and run from Γ up to the wave that doubles the primitive cell. A point with * is interpolated, which is least sure for the lowest branches, and can make a real mode imaginary. At ζ = 0 the longitudinal modes have their shift for that direction. On a superlattice under 10 Å across, a low mode with * can be off by half or more, as one was in our test of HfVGe.", "Wavevectors q are in the reciprocal axes of the conventional cell.", "The values leave out spin–orbit coupling.", "The remaining notes are on the crystal's structure and ground state.", "The gap in r²SCAN is typically 20 to 30% too narrow, by our tests."], "values": {"has_imaginary_modes": false, "highest_frequency_cm-1": 2970, "optical_frequencies_at_gamma_cm-1": [28, 45, 55, 56, 58, 59, 70, 128, 129, 133, 136, 143, 147, 157, 159, 161, 175, 199, 203, 204, 214, 214, 293, 295, 301, 417, 425, 435, 440, 480, 487, 507, 513, 1066, 1067, 1073, 1086, 1208, 1215, 1222, 1223, 2803, 2810, 2812, 2816], "highest_longitudinal_frequency_at_gamma_cm-1": 2970, "frequencies_at_zone_boundary_cm-1": {"q = (0, 1/2, 0)": [21, 21, 33, 33, 54, 54, 57, 57, 65, 65, 132, 132, 138, 138, 143, 143, 157, 157, 183, 183, 197, 197, 212, 212, 270, 270, 299, 299, 409, 409, 449, 449, 491, 491, 510, 510, 1070, 1070, 1084, 1084, 1211, 1211, 1223, 1223, 2808, 2808, 2823, 2823], "q = (0, 0, 1/2)": [26, 26, 33, 33, 46, 46, 66, 66, 89, 89, 96, 96, 148, 148, 152, 152, 164, 164, 174, 174, 204, 204, 213, 213, 250, 250, 298, 298, 435, 435, 455, 455, 480, 480, 514, 514, 1066, 1066, 1080, 1080, 1215, 1215, 1222, 1222, 2806, 2806, 2813, 2813], "q = (1/2, 0, 0)": [33, 33, 44, 44, 50, 50, 53, 53, 81, 81, 120, 120, 121, 121, 144, 144, 152, 152, 163, 163, 205, 205, 219, 219, 310, 310, 344, 344, 408, 408, 443, 443, 471, 471, 510, 510, 1072, 1072, 1077, 1077, 1204, 1204, 1230, 1230, 2822, 2822, 2910, 2910], "q = (1/2, 1/2, 0)": [34, 34, 34, 34, 52, 52, 63, 63, 91, 91, 116, 116, 124, 124, 140, 140, 156, 156, 160, 160, 205, 205, 221, 221, 322, 322, 323, 323, 421, 421, 422, 422, 479, 479, 510, 510, 1074, 1074, 1078, 1078, 1204, 1204, 1230, 1230, 2825, 2825, 2895, 2895], "q = (1/2, 1/2, 1/2)": [38, 38, 38, 38, 76, 76, 76, 76, 85, 85, 85, 85, 147, 147, 147, 147, 162, 162, 162, 162, 214, 214, 214, 214, 319, 319, 319, 319, 413, 413, 413, 413, 500, 500, 500, 500, 1076, 1076, 1076, 1076, 1218, 1218, 1218, 1218, 2851, 2851, 2851, 2851], "q = (1/2, 0, 1/2)": [38, 38, 48, 48, 61, 61, 65, 65, 84, 84, 88, 88, 147, 147, 150, 150, 157, 157, 165, 165, 209, 209, 216, 216, 316, 316, 328, 328, 411, 411, 420, 420, 490, 490, 508, 508, 1072, 1072, 1076, 1076, 1216, 1216, 1220, 1220, 2840, 2840, 2865, 2865], "q = (0, 1/2, 1/2)": [40, 40, 40, 40, 47, 47, 56, 56, 95, 95, 100, 100, 149, 149, 150, 150, 167, 167, 171, 171, 210, 210, 211, 211, 271, 271, 281, 281, 430, 430, 457, 457, 486, 486, 499, 499, 1072, 1072, 1078, 1078, 1218, 1218, 1218, 1218, 2811, 2811, 2814, 2814]}, "dispersion_cm-1": {"(ζ, 0, 0)": {"ζ = 0": [0, 0, 0, 28, 45, 55, 56, 58, 59, 71, 128, 129, 133, 136, 143, 148, 157, 159, 161, 198, 199, 203, 214, 215, 238, 293, 295, 370, 417, 425, 435, 440, 481, 487, 507, 513, 1066, 1070, 1073, 1086, 1208, 1215, 1222, 1223, 2803, 2810, 2812, 2970], "ζ = 1/4*": [20, 24, 31, 46, 52, 54, 56, 59, 65, 67, 120, 121, 132, 134, 141, 147, 154, 157, 163, 182, 206, 207, 210, 219, 260, 309, 313, 364, 415, 419, 436, 441, 474, 483, 508, 512, 1069, 1072, 1073, 1084, 1205, 1209, 1227, 1228, 2813, 2813, 2849, 2955], "ζ = 1/2": [33, 33, 44, 44, 50, 50, 53, 53, 81, 81, 120, 120, 121, 121, 144, 144, 152, 152, 163, 163, 205, 205, 219, 219, 310, 310, 344, 344, 408, 408, 443, 443, 471, 471, 510, 510, 1072, 1072, 1077, 1077, 1204, 1204, 1230, 1230, 2822, 2822, 2910, 2910]}, "(0, ζ, 0)": {"ζ = 0": [0, 0, 0, 28, 45, 55, 56, 58, 59, 70, 128, 130, 133, 136, 146, 147, 157, 161, 175, 196, 199, 203, 204, 214, 249, 295, 296, 301, 417, 425, 435, 442, 480, 502, 507, 513, 1066, 1067, 1073, 1098, 1208, 1215, 1222, 1223, 2803, 2812, 2816, 2831], "ζ = 1/4*": [12, 19, 25, 32, 42, 56, 57, 60, 60, 69, 130, 132, 133, 136, 145, 146, 156, 160, 176, 192, 198, 199, 207, 214, 255, 287, 297, 301, 412, 415, 445, 445, 483, 499, 508, 512, 1067, 1070, 1074, 1094, 1209, 1214, 1223, 1223, 2805, 2810, 2818, 2828], "ζ = 1/2": [21, 21, 33, 33, 54, 54, 57, 57, 65, 65, 132, 132, 138, 138, 143, 143, 157, 157, 183, 183, 197, 197, 212, 212, 270, 270, 299, 299, 409, 409, 449, 449, 491, 491, 510, 510, 1070, 1070, 1084, 1084, 1211, 1211, 1223, 1223, 2808, 2808, 2823, 2823]}, "(0, 0, ζ)": {"ζ = 0": [0, 0, 0, 28, 45, 55, 56, 58, 59, 70, 128, 129, 133, 141, 143, 147, 159, 161, 175, 190, 203, 204, 213, 214, 215, 293, 295, 301, 417, 425, 435, 440, 480, 487, 513, 550, 1066, 1067, 1073, 1086, 1208, 1218, 1222, 1223, 2803, 2810, 2812, 2816], "ζ = 1/4*": [11, 16, 41, 44, 44, 49, 53, 56, 65, 69, 119, 124, 139, 145, 147, 151, 157, 163, 173, 184, 202, 209, 213, 214, 221, 277, 295, 302, 423, 436, 441, 447, 476, 491, 503, 540, 1066, 1067, 1075, 1084, 1210, 1219, 1220, 1223, 2804, 2809, 2812, 2815], "ζ = 1/2": [26, 26, 33, 33, 46, 46, 66, 66, 89, 89, 96, 96, 148, 148, 152, 152, 164, 164, 174, 174, 204, 204, 213, 213, 250, 250, 298, 298, 435, 435, 455, 455, 480, 480, 514, 514, 1066, 1066, 1080, 1080, 1215, 1215, 1222, 1222, 2806, 2806, 2813, 2813]}}, "density_of_states": {"bin_width_cm-1": 200, "percent_of_modes": [42, 17, 17, 0, 0, 8, 8, 0, 0, 0, 0, 0, 0, 0, 8]}, "mean_frequency_cm-1": 589, "mean_frequency_by_element_cm-1": {"Hg": 85, "O": 436, "H": 1632, "F": 201}, "debye_temperature_of_the_mean_frequency_K": 1129, "widest_gap_cm-1": 1573, "branch_groups": [{"branches": 28, "range_cm-1": [0, 370], "kinetic_energy_percent": {"Hg": 41, "F": 40, "O": 17}}, {"branches": 4, "range_cm-1": [406, 460], "kinetic_energy_percent": {"O": 82, "F": 12}}, {"branches": 4, "range_cm-1": [469, 550], "kinetic_energy_percent": {"O": 82}}, {"branches": 4, "range_cm-1": [1066, 1098], "kinetic_energy_percent": {"H": 97}}, {"branches": 4, "range_cm-1": [1203, 1230], "kinetic_energy_percent": {"H": 95}}, {"branches": 4, "range_cm-1": [2803, 2970], "kinetic_energy_percent": {"H": 93}}], "zero_point_energy_meV_per_atom": 109.5, "vibrational_free_energy_meV_per_atom": {"50 K": 109, "100 K": 105, "200 K": 90, "298 K": 67, "600 K": -34, "1000 K": -218}, "vibrational_entropy_J_per_K_mol_atoms": {"50 K": 4.4, "100 K": 10.0, "200 K": 18.8, "298 K": 25.2, "600 K": 38.4, "1000 K": 49.4}, "isochoric_heat_capacity_J_per_K_mol_atoms": {"50 K": 6.0, "100 K": 10.4, "200 K": 14.9, "298 K": 17.1, "600 K": 20.5, "1000 K": 22.4}, "isochoric_specific_heat_at_298_K_J_per_g_K": 0.289, "mean_on_site_force_constant_N_per_m": {"Hg": 179, "O": 335, "H": 199, "F": 57}, "rms_displacement_along_one_axis_at_298_K_Å": {"Hg": 0.128, "O": 0.136, "H": 0.167, "F": 0.151}, "rms_displacement_along_one_axis_at_0_K_Å": {"Hg": 0.039, "O": 0.064, "H": 0.121, "F": 0.074}, "rms_displacement_by_axis_at_298_K_Å": {"Hg": {"a": 0.129, "b": 0.142, "c": 0.11}, "O": {"a": 0.131, "b": 0.149, "c": 0.127}, "H": {"a": 0.149, "b": 0.182, "c": 0.169}, "F": {"a": 0.129, "b": 0.165, "c": 0.156}}}, "structure": {"cell": {"a": 4.945, "b": 5.969, "c": 6.921}, "sites": [["Hg", "4a", 0.2463, 0.0039, 0.1386], ["O", "4a", 0.0361, 0.9023, 0.3891], ["H", "4a", 0.1397, 0.4893, 0.1081], ["F", "4a", 0.0957, 0.392, 0.6109]], "relaxed_in": "r²SCAN", "starting_structure": "a measured one from the Crystallography Open Database"}, "ground_state": {"method": "r²SCAN", "program": "dft", "energy_above_hull_meV_per_atom": 0, "magnetic_order": "none"}, "notes_on_the_results": {"notes": ["The zone's boundary is listed only where a wave doubles the cell. The softest mode there has 86% of its kinetic energy on Hg, and moves the atoms mostly along c."]}, "run_times": {"this_property": ["r²SCAN single point (16 atoms, 128 k-points): 14 s on 4 vCPUs (AMD EPYC).", "r²SCAN single point, 108 runs: from 7 s (16 atoms, 128 k-points) to 25 s (32 atoms, 64 k-points) on 16 vCPUs (AMD EPYC), summing to 27 min.", "r²SCAN DFPT permittivity and Born charges with their ground state (16 atoms, 72 k-points, further k-points of its own for the field's response): 30 s on 16 vCPUs (AMD EPYC).", "phonopy, phonon spectrum and thermal properties from given force constants (16 atoms): 5 s on 4 vCPUs (AMD EPYC).", "phonopy, phonon density of states from given force constants (16 atoms): 3 s on 4 vCPUs (AMD EPYC).", "phonopy, phonon dispersion from given force constants (16 atoms): 3 s on 4 vCPUs (AMD EPYC).", "Together these used 7.3 vCPU-hours."]}}